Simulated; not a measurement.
{"formula": "NdRhO3", "space_group": "Pnma", "property": "phonon spectrum", "method": {"name": "harmonic phonons by finite displacements in r²SCAN", "program": "Our DFT code for the forces and phonopy 4.13 for the interpolation, with our own scripts for the force constants and sums", "known_error": "In our tests of r²SCAN on insulators without moments, the highest optical frequency at Γ, without any longitudinal shift, was typically 1.3% from the measured one (91 crystals) and the entropy at 298 K 1.2% (62), with nine in ten within about 6 and 4%, but one soft polar mode was 30% too low."}, "notes": ["The force constants are from frozen waves at 8 distinct wavevectors, on a superlattice that is at least 10 Å across.", "The LO–TO splitting is from Born charges and ε∞ found by perturbation theory in our DFT code with r²SCAN.", "The optical frequencies at Γ are without the shift of the longitudinal modes.", "The sums over the modes are given whether or not the crystal survives to each temperature, and leave out anharmonicity and thermal expansion.", "The sums also lack the part of the 4f electrons that are held in the core.", "An instability between the calculated wavevectors could be missed, as could a weak one to a uniform strain.", "The Debye temperature is that of a Debye spectrum with the same mean frequency, and can lie far from the usual one, which rests on the sound waves.", "The dispersion's lines are in the reciprocal axes of the conventional cell, and run from Γ up to the wave that doubles the primitive cell. A point with * is interpolated, which is least sure for the lowest branches, and can make a real mode imaginary. At ζ = 0 the longitudinal modes have their shift for that direction.", "Wavevectors q are in the reciprocal axes of the conventional cell.", "Our tests of these vibrations against measurement had no crystal with a partly filled 4f shell in the core.", "The remaining notes are on the crystal's structure and ground state.", "Nd is calculated as trivalent, with its 4f electrons held in the core, so their moment and levels are left out. Its PAW file is pslibrary's, regenerated with an added f projector that was set by agreement with VASP."], "caution": "The crystal's structure or ground state is in some doubt; see the notes after the results.", "structure": {"cell": {"a": 5.825, "b": 7.792, "c": 5.367}, "sites": [["Nd", "4c", 0.0759, 0.25, 0.4755], ["Rh", "4a", 0, 0, 0], ["O", "4c", 0.4667, 0.25, 0.6086], ["O", "8d", 0.1965, 0.5525, 0.6859]], "relaxed_in": "r²SCAN", "starting_structure": "a measured one from the Crystallography Open Database"}, "values": {"has_imaginary_modes": false, "highest_frequency_cm-1": 628, "optical_frequencies_at_gamma_cm-1": [85, 102, 102, 117, 133, 140, 141, 148, 149, 153, 154, 161, 167, 170, 172, 222, 244, 246, 250, 251, 252, 257, 262, 263, 266, 269, 278, 295, 317, 320, 372, 380, 408, 408, 413, 452, 457, 457, 477, 483, 484, 497, 502, 506, 515, 517, 524, 542, 557, 561, 563, 565, 567, 567, 573, 611, 616], "highest_longitudinal_frequency_at_gamma_cm-1": 628, "frequencies_at_zone_boundary_cm-1": {"q = (0, 1/2, 0)": [53, 53, 66, 66, 116, 116, 120, 120, 126, 126, 145, 145, 157, 157, 165, 165, 198, 198, 222, 222, 242, 242, 249, 249, 255, 255, 260, 260, 300, 300, 301, 301, 361, 361, 392, 392, 411, 411, 459, 459, 476, 476, 482, 482, 489, 489, 504, 504, 525, 525, 545, 545, 566, 566, 568, 568, 595, 595, 618, 618], "q = (0, 0, 1/2)": [73, 73, 89, 89, 99, 99, 120, 120, 126, 126, 147, 147, 161, 161, 185, 185, 201, 201, 213, 213, 214, 214, 244, 244, 246, 246, 273, 273, 280, 280, 302, 302, 353, 353, 399, 399, 428, 428, 440, 440, 468, 468, 486, 486, 507, 507, 533, 533, 535, 535, 555, 555, 557, 557, 562, 562, 578, 578, 614, 614], "q = (1/2, 0, 1/2)": [76, 76, 88, 88, 105, 105, 108, 108, 127, 127, 141, 141, 157, 157, 168, 168, 168, 168, 210, 210, 212, 212, 233, 233, 247, 247, 260, 260, 297, 297, 339, 339, 345, 345, 402, 402, 418, 418, 436, 436, 483, 483, 486, 486, 497, 497, 523, 523, 527, 527, 553, 553, 559, 559, 567, 567, 583, 583, 613, 613], "q = (1/2, 1/2, 1/2)": [81, 81, 81, 81, 100, 100, 100, 100, 138, 138, 138, 138, 163, 163, 163, 163, 214, 214, 214, 214, 216, 216, 216, 216, 241, 241, 241, 241, 320, 320, 320, 320, 367, 367, 367, 367, 434, 434, 434, 434, 476, 476, 476, 476, 512, 512, 512, 512, 536, 536, 536, 536, 573, 573, 573, 573, 600, 600, 600, 600], "q = (1/2, 0, 0)": [83, 83, 86, 86, 112, 112, 125, 125, 126, 126, 135, 135, 145, 145, 194, 194, 195, 195, 203, 203, 226, 226, 239, 239, 240, 240, 262, 262, 287, 287, 314, 314, 345, 345, 399, 399, 434, 434, 460, 460, 476, 476, 483, 483, 492, 492, 523, 523, 534, 534, 548, 548, 552, 552, 562, 562, 589, 589, 613, 613], "q = (1/2, 1/2, 0)": [86, 86, 86, 86, 104, 104, 104, 104, 139, 139, 139, 139, 196, 196, 196, 196, 207, 207, 207, 207, 211, 211, 211, 211, 244, 244, 244, 244, 309, 309, 309, 309, 371, 371, 371, 371, 451, 451, 451, 451, 474, 474, 474, 474, 504, 504, 504, 504, 539, 539, 539, 539, 566, 566, 566, 566, 603, 603, 603, 603], "q = (0, 1/2, 1/2)": [93, 93, 96, 96, 104, 104, 116, 116, 125, 125, 126, 126, 195, 195, 198, 198, 200, 200, 209, 209, 215, 215, 215, 215, 250, 250, 257, 257, 293, 293, 306, 306, 358, 358, 389, 389, 437, 437, 441, 441, 470, 470, 478, 478, 513, 513, 517, 517, 540, 540, 553, 553, 560, 560, 564, 564, 600, 600, 601, 601]}, "dispersion_cm-1": {"(ζ, 0, 0)": {"ζ = 0": [0, 0, 0, 86, 102, 102, 119, 133, 140, 141, 148, 149, 153, 154, 161, 167, 172, 183, 222, 244, 246, 251, 252, 252, 257, 262, 263, 266, 269, 278, 295, 320, 321, 372, 395, 407, 408, 413, 452, 457, 457, 477, 483, 497, 502, 505, 506, 517, 520, 524, 542, 557, 561, 565, 567, 567, 573, 611, 613, 616], "ζ = 1/4*": [43, 51, 78, 90, 98, 109, 118, 131, 134, 134, 142, 154, 155, 156, 161, 169, 176, 183, 228, 231, 233, 237, 240, 248, 248, 257, 257, 269, 277, 281, 307, 312, 333, 363, 389, 406, 414, 444, 457, 457, 460, 469, 483, 499, 500, 503, 512, 516, 522, 529, 540, 556, 560, 560, 562, 567, 576, 606, 612, 615], "ζ = 1/2": [83, 83, 86, 86, 112, 112, 125, 125, 126, 126, 135, 135, 145, 145, 194, 194, 195, 195, 203, 203, 226, 226, 239, 239, 240, 240, 262, 262, 287, 287, 314, 314, 345, 345, 399, 399, 434, 434, 460, 460, 476, 476, 483, 483, 492, 492, 523, 523, 534, 534, 548, 548, 552, 552, 562, 562, 589, 589, 613, 613]}, "(0, ζ, 0)": {"ζ = 0": [0, 0, 0, 86, 102, 102, 117, 133, 140, 141, 148, 149, 153, 154, 167, 170, 172, 183, 222, 244, 246, 250, 251, 252, 257, 262, 266, 269, 278, 292, 295, 317, 320, 372, 380, 407, 408, 413, 452, 457, 457, 478, 483, 484, 497, 502, 506, 515, 517, 525, 542, 557, 563, 565, 567, 567, 573, 611, 616, 628], "ζ = 1/4*": [26, 34, 68, 77, 92, 106, 117, 133, 137, 140, 142, 144, 155, 159, 166, 170, 187, 188, 214, 242, 243, 247, 249, 254, 254, 254, 262, 270, 287, 288, 301, 313, 338, 375, 377, 404, 409, 412, 454, 458, 463, 481, 481, 483, 492, 501, 506, 511, 513, 531, 537, 558, 566, 566, 567, 567, 576, 609, 616, 625], "ζ = 1/2": [53, 53, 66, 66, 116, 116, 120, 120, 126, 126, 145, 145, 157, 157, 165, 165, 198, 198, 222, 222, 242, 242, 249, 249, 255, 255, 260, 260, 300, 300, 301, 301, 361, 361, 392, 392, 411, 411, 459, 459, 476, 476, 482, 482, 489, 489, 504, 504, 525, 525, 545, 545, 566, 566, 568, 568, 595, 595, 618, 618]}, "(0, 0, ζ)": {"ζ = 0": [0, 0, 0, 86, 102, 102, 117, 133, 140, 141, 148, 149, 153, 161, 167, 170, 172, 181, 222, 244, 250, 251, 252, 252, 257, 262, 263, 266, 277, 281, 295, 317, 320, 372, 380, 407, 412, 413, 452, 457, 457, 477, 483, 484, 500, 502, 506, 515, 524, 527, 557, 561, 563, 565, 567, 567, 573, 598, 611, 616], "ζ = 1/4*": [36, 55, 84, 91, 96, 105, 118, 121, 126, 134, 136, 158, 160, 163, 173, 173, 178, 185, 226, 228, 238, 238, 239, 249, 251, 255, 272, 275, 275, 289, 295, 306, 331, 366, 388, 407, 411, 416, 450, 460, 469, 470, 478, 485, 500, 509, 522, 525, 525, 531, 555, 557, 560, 563, 564, 568, 571, 592, 612, 615], "ζ = 1/2": [73, 73, 89, 89, 99, 99, 120, 120, 126, 126, 147, 147, 161, 161, 185, 185, 201, 201, 213, 213, 214, 214, 244, 244, 246, 246, 273, 273, 280, 280, 302, 302, 353, 353, 399, 399, 428, 428, 440, 440, 468, 468, 486, 486, 507, 507, 533, 533, 535, 535, 555, 555, 557, 557, 562, 562, 578, 578, 614, 614]}}, "density_of_states": {"bin_width_cm-1": 40, "percent_of_modes": [0, 3, 9, 9, 8, 10, 8, 6, 3, 4, 4, 7, 8, 9, 8, 4]}, "mean_frequency_cm-1": 332, "mean_frequency_by_element_cm-1": {"Nd": 140, "Rh": 237, "O": 428}, "debye_temperature_of_the_mean_frequency_K": 638, "widest_gap_cm-1": 0, "zero_point_energy_meV_per_atom": 61.8, "vibrational_free_energy_meV_per_atom": {"50 K": 62, "100 K": 60, "200 K": 50, "298 K": 33, "600 K": -57, "1000 K": -233}, "vibrational_entropy_J_per_K_mol_atoms": {"50 K": 1.3, "100 K": 5.1, "200 K": 13.4, "298 K": 20.5, "600 K": 35.8, "1000 K": 48.0}, "isochoric_heat_capacity_J_per_K_mol_atoms": {"50 K": 3.1, "100 K": 8.3, "200 K": 15.8, "298 K": 19.7, "600 K": 23.4, "1000 K": 24.4}, "isochoric_specific_heat_at_298_K_J_per_g_K": 0.333, "mean_on_site_force_constant_N_per_m": {"Nd": 212, "Rh": 428, "O": 191}, "rms_displacement_along_one_axis_at_298_K_Å": {"Nd": 0.068, "Rh": 0.055, "O": 0.078}, "rms_displacement_along_one_axis_at_0_K_Å": {"Nd": 0.032, "Rh": 0.03, "O": 0.054}, "rms_displacement_by_axis_at_298_K_Å": {"Nd": {"a": 0.065, "b": 0.068, "c": 0.07}, "Rh": {"a": 0.054, "b": 0.054, "c": 0.057}, "O": {"a": 0.077, "b": 0.079, "c": 0.077}}}, "ground_state": {"method": "r²SCAN", "program": "our DFT code", "energy_above_hull_meV_per_atom": 0, "magnetic_order_without_4f_moments": "none"}, "notes_on_the_results": {"notes": ["The zone's boundary is listed only where a wave doubles the cell. The softest mode there has 53% of its kinetic energy on Nd, 31% on Rh and 16% on O, and moves the atoms mostly along c.", "The spectrum has no gap wider than 6 cm⁻¹.", "The remaining notes are on the crystal's structure and ground state.", "In our tests on compounds of Rh, Ir, Pd, Pt or Au with oxygen or a halogen, so narrow a gap in r²SCAN was typically 45 to 65% narrower than HSE06's, which may itself be too wide."]}, "run_times": {"this_property": ["Our DFT code, r²SCAN single point, 81 runs: from 16 s (20 atoms, 256 k-points) to 2.6 min (40 atoms, 128 k-points) on 16 vCPUs (AMD EPYC), summing to 2.0 h.", "Our DFT code, r²SCAN DFPT permittivity and Born charges with their ground state (20 atoms, 96 k-points, 384-point k-mesh for the field's response in a reduced basis): 3.8 min on 16 vCPUs (AMD EPYC).", "phonopy, phonon spectrum and thermal properties from given force constants (20 atoms): 4 s on 4 vCPUs (AMD EPYC).", "phonopy, phonon density of states from given force constants (20 atoms): 2 s on 4 vCPUs (AMD EPYC).", "phonopy, phonon dispersion from given force constants (20 atoms): 3 s on 4 vCPUs (AMD EPYC).", "Together these used 33 vCPU-hours."]}}